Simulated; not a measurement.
{"formula": "Cu2O", "space_group": "Pn-3m", "property": "effective masses", "method": {"name": "r²SCAN without spin–orbit coupling or phonons, as the bare bands' conductivity masses, averaged over each edge's carriers at 300 K", "program": "The DFT code and BoltzTraP2 26.3.1"}, "notes": ["The distance to the next band is the least at one k-point, among the states within 0.1 eV of the edge.", "Spin–orbit coupling splits a degenerate valence top, and in our tests on nine cubic crystals made the holes' density-of-states mass 1.8 times lighter.", "The remaining notes are on the crystal's structure and ground state.", "r²SCAN binds monovalent Cu in oxides too weakly against divalent Cu and the metal, by about 0.1 eV for each Cu atom in our test against measurement. So it makes Cu₂O unstable against CuO and Cu, though the real one is stable.", "r²SCAN puts Cu's and Ag's filled d levels too high, so such a compound's gap is typically 0.8 to 1.5 eV too narrow, and can close."], "caution": "Some of these results are doubtful; see the notes after them.", "structure": {"origin_choice": 2, "cell": {"a": 4.246}, "sites": [["Cu", "4b", 0, 0, 0], ["O", "2a", 0.25, 0.25, 0.25]], "relaxed_in": "r²SCAN", "starting_structure": "a measured one from the Crystallography Open Database"}, "values": {"electron_mass_mₑ": 0.95, "electron_density_of_states_mass_mₑ": 0.94, "effective_density_of_conduction_states_at_300_K_per_cm3": 2.3e+19, "conduction_bottom_at": "Γ", "distance_to_the_next_conduction_band_eV": 0.65, "hole_mass_mₑ": 1.6, "hole_density_of_states_mass_mₑ": 3.7, "effective_density_of_valence_states_at_300_K_per_cm3": 1.8e+20, "valence_top_at": "Γ", "distance_to_the_next_valence_band_eV": 0.0}, "measured": ["The measured electron mass is 0.99 mₑ, by cyclotron resonance (quoted by Artyukhin et al., Scientific Reports, 2018).", "The measured hole mass is 0.575 mₑ, for the Γ₇⁺ valence band, by time-resolved cyclotron resonance (quoted by Schöne et al., arXiv:1705.09521, 2017).", "The measured hole mass is 0.58 mₑ, for the light hole, by cyclotron resonance (quoted by Artyukhin et al., Scientific Reports, 2018).", "Measured: electron mass 0.99 m_e (cuprite, polaron mass, before polaron correction).", "Measured: electron mass 0.99 m_e (cuprite).", "Measured: electron mass 1 m_e.", "Measured: hole mass 0.7 m_e (cuprite, single crystal, 1.2 K, magneto-absorption up to 32 T with exciton level fit).", "Measured: hole mass 0.58 m_e (cyclotron resonance)."], "ground_state": {"method": "r²SCAN", "program": "dft", "energy_above_hull_meV_per_atom": 27, "magnetic_order": "none"}, "notes_on_the_results": {"notes": ["Three bands meet at the valence top.", "The gap of these bands, 0.79 eV, is well under HSE06's with spin–orbit coupling, 1.95, so their edges may be other states than the real ones, or have other shapes."], "on_the_method": {"known_error": "These bands' gap is far from HSE06's, which our tests don't cover, and a light band's mass can then be off by a factor of two or more."}}, "run_times": {"this_property": ["r²SCAN single point with band energies, 7 runs (6 atoms, 250 k-points): from 4 s (bands at 1 k-point) to 20 s (bands at 320 k-points) on 4 vCPUs (Intel Xeon), summing to 70 s.", "BoltzTraP2, band interpolation and Boltzmann transport (6 atoms, 4 bands, 242 irreducible k-points): 13 s on 4 vCPUs (Intel Xeon).", "Together these used 5.5 vCPU-minutes."]}}